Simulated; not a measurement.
{"formula": "CuGaAl2", "space_group": "P4/mmm", "property": "relaxed structure and formation energy", "method": {"name": "r²SCAN", "program": "dft", "known_error": "On alloys and other crystals with few anions or none in our tests, it missed measured formation enthalpies by 0.05 eV per atom and volumes by 1.5% on average. Its competing phases and elements may have used any of our builds. Put on one zero, their energies agreed within 0.13 meV per atom in nine of ten, but about one magnetic run in fifty ended in another state."}, "notes": ["A learned potential took the relaxation's first steps, and DFT finished it. No distortion of lower symmetry was looked for, except any that an order of spins or orbitals brings, so the crystal may be unstable against one.", "The hull is built from a list of measured and predicted phases of these elements, in the same method. Most of those were relaxed by a learned potential and then loosely by DFT, which in a few left the potential's cell as it was.", "In our tests the cohesive energies of 22 transition metals missed by 0.4 eV per atom on average, and a compound carries its elements' errors in proportion.", "The states at the Fermi level are averaged over about 0.1 eV.", "The formation energy is relative to fcc Cu, α-Ga and fcc Al.", "Our list of phases has no other structure of this formula, so none was compared."], "values": {"formation_energy_eV_per_atom": -0.051, "energy_above_hull_meV_per_atom": 107, "cohesive_energy_eV_per_atom": 3.53, "band_gap_eV": 0.0, "states_at_fermi_level_per_eV_per_atom": 0.28, "unenhanced_sommerfeld_coefficient_mJ_per_K2_per_mol_of_atoms": 0.66, "density_g_per_cm3": 5.23, "volume_Å3_per_atom": 14.88, "magnetic_order": "none", "dimensions_of_bonding": 3, "is_polar": false, "nearest_neighbours_Å": {"Cu–Al": 2.58, "Ga–Ga": 2.79}, "neighbours": {"Cu": "8 Al at 2.58 Å and 4 Cu at 2.79 Å [cuboctahedron]", "Ga": "4 Ga at 2.79 Å and 8 Al at 2.92 Å [cuboctahedron]", "Al": "4 Cu at 2.58 Å, 4 Al at 2.79 Å and 4 Ga at 2.92 Å"}, "shortest_distances_of_other_pairs_Å": {"Cu–Ga": 3.82}, "lowest_mixture_of_other_formulas": [{"formula": "CuAl2", "space_group": "Fm-3m", "share_of_atoms": 0.75, "formation_energy_eV_per_atom": -0.211, "structure_is_from": "the Materials Project"}, {"formula": "Ga", "share_of_atoms": 0.25}], "energy_above_that_mixture_meV_per_atom": 107}, "structure": {"cell": {"a": 2.791, "c": 7.637}, "sites": [["Cu", "1a", 0, 0, 0], ["Ga", "1b", 0, 0, 0.5], ["Al", "2h", 0.5, 0.5, 0.2177]], "relaxed_in": "r²SCAN", "before_relaxation": {"source": "a calculated one from the Alexandria database", "space_group": "P4/mmm", "cell": {"a": 2.833, "c": 7.721}, "sites": [["Cu", "1a", 0, 0, 0], ["Ga", "1b", 0, 0, 0.5], ["Al", "2h", 0.5, 0.5, 0.2156]]}}, "notes_on_the_results": {"notes": ["No moments survive from a start with parallel spins."]}, "run_times": {"relaxation_and_ground_state": ["The learned potential PET-MAD, first guess at the structure, which DFT may not use (4 atoms): 9 s on 4 vCPUs (Intel Xeon).", "r²SCAN single point, 3 runs (4 atoms): from 5 s (486 k-points, light settings) to 6 s (486 k-points, spin-polarised, light settings) on 4 vCPUs (AMD EPYC), summing to 17 s.", "r²SCAN relaxation (4 atoms, 845 k-points, 7 steps): 9 s on 4 vCPUs (AMD EPYC).", "r²SCAN relaxation (4 atoms, 3,468 k-points, 6 steps): 12 s on 16 vCPUs (AMD EPYC).", "r²SCAN single point with band energies (4 atoms, 726 k-points, bands at 333 k-points): 9 s on 4 vCPUs (AMD EPYC).", "Together these used 6.1 vCPU-minutes."]}}